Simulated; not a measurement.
{"formula": "TlPr(SeO4)2", "space_group": "R-3", "property": "band gap", "method": {"name": "HSE06, without phonons or spin–orbit coupling, but for the values that name the coupling", "program": "our DFT code", "known_error": "In our tests on crystals other than halides to which it gave 4 to 6 eV, HSE06 missed 14 measured band gaps by 0.4 eV on average, nearly always too narrow, and 28 edges of absorption by as much, either way."}, "notes": ["Real 4f levels can lie within the gap, and absorb light below it.", "Coordinates of k are in the reciprocal axes of the conventional cell.", "The remaining notes are on the crystal's structure and ground state.", "Pr is calculated as trivalent, with its 4f electrons held in the core, so their moment and levels are left out. Its PAW file is pslibrary's, regenerated with an added f projector that was set by agreement with VASP.", "Pr's filled 4f level can really lie above the anions' bands, and narrow the gap greatly. Pr₂O₃'s measured optical gap is 3.9 eV (quoted by Boust et al., arXiv:2110.00400), while in our test HSE06 gave 5.3 with Pr's 4f shell frozen.", "The ground state's values with spin–orbit coupling are our DFT code's without it, plus the changes that VASP finds in r²SCAN, since our DFT code can't add it with our PAW files that hold 4f electrons in the core."], "values": {"band_gap_eV": 5.73, "gap_type": "direct", "valence_top_at": "zone-boundary point k = (0.5, 0, 0.5)", "conduction_bottom_at": "zone-boundary point k = (0.5, 0, 0.5)", "least_direct_gap_eV": 5.73, "band_gap_with_spin_orbit_eV": 5.69, "least_direct_gap_with_spin_orbit_eV": 5.69}, "structure": {"cell": {"a": 5.425, "c": 23.721}, "sites": [["Tl", "3a", 0, 0, 0], ["Pr", "3b", 0, 0, 0.5], ["Se", "6c", 0, 0, 0.2515], ["O", "6c", 0, 0, 0.3196], ["O", "18f", 0.0024, 0.2859, 0.2262]], "relaxed_in": "r²SCAN", "starting_structure": "a calculated one from the Alexandria database"}, "ground_state": {"method": "r²SCAN", "program": "our DFT code", "energy_above_hull_meV_per_atom": 0, "band_gap_eV": 4.76, "band_gap_with_spin_orbit_eV": 4.72, "magnetic_order_without_4f_moments": "none"}, "notes_on_the_results": {"notes": ["The conduction bands are as low at the zone-boundary point k = (0, 0, 1.5), to within 0.01 eV.", "The gap with spin–orbit coupling is HSE06's, less the 0.04 eV that the coupling takes from the gap in VASP's r²SCAN on this structure. That is only an estimate. The least direct gap with it is estimated in the same way. The coupling can't be added in our DFT code, since our PAW files with 4f electrons in the core are only scalar-relativistic."]}, "run_times": {"this_property": ["Our DFT code, HSE06 single point with band energies (12 atoms, 32 k-points, bands at 1 k-point): 30 s on 16 vCPUs (Intel Xeon)."]}}